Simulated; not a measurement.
{"formula": "AuInO2", "space_group": "R-3m", "property": "Seebeck coefficient against doping and temperature", "of": {"carriers": "holes"}, "method": {"name": "Boltzmann equation at a constant relaxation time, on r²SCAN's bands with spin–orbit coupling", "program": "The DFT code and BoltzTraP2 26.3.1", "known_error": "In our tests on 18 doped crystals with gaps under 1 eV in r²SCAN, it missed 76 measured coefficients by 24 μV/K in the median, and nine in ten by under 100."}, "notes": ["BoltzTraP2 interpolated the bands from 523 k-points that symmetry leaves distinct, and misses further points near the edges by about 1 meV.", "Each mass is that of one parabolic band with as many holes and the same conductivity or Seebeck coefficient. Those are of the holes alone, and count the undoped crystal's own among them.", "The values without an axis are for grains of all orientations side by side.", "While one sign of carrier conducts, the coefficient depends on how the relaxation time changes with energy, and not on its length. The second set of values has scattering in proportion to the density of states, which in doped crystals missed measurements by more, nearly always falling short, and sometimes had the wrong sign.", "Doping only moves the Fermi level in the static crystal's bands, which is crude at 10²¹ per cm³. Phonon drag and polarons are left out, and whether the crystal can be so doped or so heated isn't calculated.", "The remaining notes are on the crystal's structure and ground state.", "The gap of an oxide of Zn, Cd, In or tetravalent Sn in r²SCAN is often half the real one."], "caution": "Some of these results are doubtful; see the notes after them.", "values": {"net_doping_per_cm3": [1e+18, 1e+19, 1e+20, 1e+21], "seebeck_coefficient_microvolt_per_K": {"300 K": [331, 441, 258, 113], "600 K": [32, 123, 333, 184], "900 K": [14, 35, 205, 216]}, "seebeck_coefficient_with_scattering_by_density_of_states_microvolt_per_K": {"300 K": [-305, 261, 180, 38], "600 K": [-197, -206, -39, 128], "900 K": [-150, -153, -163, 115]}, "seebeck_coefficient_by_axis_microvolt_per_K": {"a": {"300 K": [396, 444, 259, 114], "600 K": [98, 190, 343, 186], "900 K": [71, 94, 250, 219]}, "c": {"300 K": [-88, 397, 239, 83], "600 K": [-195, -173, 171, 136], "900 K": [-171, -170, -118, 137]}}, "conductivity_over_relaxation_time_1e18_per_ohm_m_s": {"300 K": [0.08, 0.45, 4.3, 35], "600 K": [1.3, 1.3, 3.5, 29], "900 K": [4.2, 4.1, 4.8, 26]}, "conductivity_over_relaxation_time_by_axis_1e18_per_ohm_m_s": {"a": {"300 K": [0.1, 0.62, 6.0, 49], "600 K": [1.5, 1.6, 4.9, 42], "900 K": [4.8, 4.8, 6.3, 38]}, "c": {"300 K": [0.032, 0.091, 0.84, 5.8], "600 K": [0.89, 0.72, 0.65, 4.0], "900 K": [2.9, 2.8, 1.8, 3.1]}}, "undoped_seebeck_coefficient_microvolt_per_K": {"300 K": 36, "600 K": 22, "900 K": 12}, "undoped_seebeck_coefficient_with_scattering_by_density_of_states_microvolt_per_K": {"300 K": -338, "600 K": -195, "900 K": -150}, "undoped_seebeck_coefficient_by_axis_microvolt_per_K": {"a": {"300 K": 126, "600 K": 87, "900 K": 68}, "c": {"300 K": -285, "600 K": -196, "900 K": -171}}, "undoped_conductivity_over_relaxation_time_1e18_per_ohm_m_s": {"300 K": 0.072, "600 K": 1.3, "900 K": 4.2}, "undoped_conductivity_over_relaxation_time_by_axis_1e18_per_ohm_m_s": {"a": {"300 K": 0.084, "600 K": 1.5, "900 K": 4.8}, "c": {"300 K": 0.047, "600 K": 0.91, "900 K": 3.0}}, "undoped_carriers_of_each_sign_per_cm3": {"300 K": 6.7e+17, "600 K": 1.4e+19, "900 K": 4.9e+19}, "fermi_level_below_the_valence_band_top_eV": {"300 K": [-0.12, -0.07, 0.0, 0.09], "600 K": [-0.19, -0.17, -0.08, 0.05], "900 K": [-0.24, -0.24, -0.17, 0.01]}, "conductivity_mass_in_electron_masses": {"300 K": [0.64, 0.64, 0.66, 0.81], "600 K": [0.85, 0.86, 0.87, 0.97], "900 K": [1.0, 1.0, 1.0, 1.1]}, "seebeck_mass_in_electron_masses": {"300 K": [3.3, 3.3, 3.4, 4.2], "600 K": [3.9, 3.9, 4.0, 4.2], "900 K": [3.8, 3.8, 3.8, 3.8]}, "highest_power_factor_over_relaxation_time_1e10_W_per_m_K2_s": {"300 K": 44, "600 K": 98, "900 K": 120}, "doping_at_that_power_factor_per_cm3": {"300 K": 1e+21, "600 K": 1e+21, "900 K": 1e+21}, "seebeck_coefficient_at_that_power_factor_microvolt_per_K": {"300 K": 113, "600 K": 184, "900 K": 216}, "gap_of_these_bands_eV": 0.2}, "structure": {"cell": {"a": 3.32, "c": 18.549}, "sites": [["Au", "3a", 0, 0, 0], ["In", "3b", 0, 0, 0.5], ["O", "6c", 0, 0, 0.1105]], "relaxed_in": "r²SCAN", "starting_structure": "a calculated one from the Open Quantum Materials Database"}, "ground_state": {"method": "r²SCAN", "program": "dft", "energy_above_hull_meV_per_atom": 26, "magnetic_order": "none"}, "notes_on_the_results": {"notes": ["The undoped crystal's own electrons and holes change the coefficient by 10 μV/K or more up to 10¹⁸ per cm³ at 300 K, up to 10²⁰ at 600 K and up to 10²⁰ at 900 K, and the second set's often at heavier doping and lower temperature too. Those values hang on the gap, and on giving electrons and holes the same relaxation time. r²SCAN usually makes a gap too narrow. HSE06 gives these bands a gap of 0.95 eV.", "The bands have a gap of 0.20 eV, against a gap of 0.27 eV without spin–orbit coupling.", "Within 0.3 eV of their top, the valence bands have maxima at the zone-boundary point k = (0, 0.5, 1) (3 valleys). Here k is in the reciprocal axes of the conventional cell. Valleys with a barrier of under 15 meV between them count as one.", "The undoped values hang on the gap, and the coefficient above all on the assumption that electrons and holes have the same relaxation time. At 300, 600 and 900 K the two sets disagree even in its sign, so the bands alone don't settle it.", "The highest power factor is sought among the dopings of 10¹⁷ to 10²¹ per cm³ that give the coefficient the carriers' own sign, and leave the Fermi level within 0.5 eV of the gap. At 300, 600 and 900 K it is still rising at one of those limits."]}, "run_times": {"this_property": ["r²SCAN+SOC single point with band energies (4 atoms, 432 k-points, bands at 80 k-points): 29 s on 4 vCPUs (Intel Xeon).", "r²SCAN+SOC single point with band energies, 2 runs (4 atoms, 432 k-points): 8 s (bands at 258 k-points) and 11 s (bands at 225 k-points) on 16 vCPUs.", "BoltzTraP2, band interpolation and Boltzmann transport (4 atoms, 3 bands, 523 irreducible k-points): 6 s on 4 vCPUs (AMD EPYC).", "BoltzTraP2, band interpolation and search for valleys (4 atoms, 3 bands, 523 irreducible k-points): 5 s on 4 vCPUs (AMD EPYC).", "Together these used 7.7 vCPU-minutes."]}}